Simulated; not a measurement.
{"formula": "SrCaSi", "space_group": "Pnma", "property": "lattice thermal conductivity", "of": {"temperature_K": 300}, "method": {"name": "the phonons' Boltzmann equation with three-phonon, four-phonon and isotope scattering, and wave-like tunnelling between branches, on forces from r²SCAN", "program": "The DFT code, phono3py 4.13 and FourPhonon 1.3, with our own scripts for the force constants", "known_error": "In our test of r²SCAN near 300 K on 44 crystals that are bonded in three dimensions, it lay typically 13% above single crystals' measured values and 50% above polycrystals', and one in ten was off by a factor of 2."}, "notes": ["The conductivity is a mean over directions, for the perfect lattice as it is at 0 K, whether or not that survives to this temperature.", "The force constants were fitted to the forces in 118 randomly displaced supercells, with Born charges found by perturbation theory with r²SCAN.", "The strongest bonds set the cubic forces' share, which says little of a loosely held atom.", "The carriers' medians are weighted by the heat that each mode carries, and that of the free path needn't be the product of the other two. These medians follow whichever modes still carry the heat, so more scattering can raise them.", "Branches are counted from the lowest at each wavevector.", "The phonons' mesh has 637 wavevectors, and a listed mode's share of the heat is that of all its equivalent wavevectors together. The modes nearest Γ also stand for the longer waves that the mesh misses, so their shares, and those of the lowest frequencies, depend on the mesh.", "Tunnelling between branches is in the conductivity, and is left out of the shares of the heat and of the medians.", "The grains' walls are taken to scatter every phonon. The values by axis within one grain have the bulk crystal's tunnelling.", "Wavevectors q are in the reciprocal axes of the conventional cell."], "structure": {"cell": {"a": 8.098, "b": 4.933, "c": 9.097}, "sites": [["Sr", "4c", 0.0222, 0.25, 0.1794], ["Ca", "4c", 0.1475, 0.25, 0.5744], ["Si", "4c", 0.2681, 0.25, 0.895]], "relaxed_in": "r²SCAN", "starting_structure": "a measured one from the Crystallography Open Database"}, "values": {"conductivity_W_per_m_K": 2.5, "conductivity_by_axis_W_per_m_K": {"a": 2.3, "b": 2.6, "c": 2.5}, "isotopically_pure_conductivity_W_per_m_K": 2.5, "conductivity_in_100_nm_grains_W_per_m_K": 1.8, "conductivity_by_axis_within_one_100_nm_grain_W_per_m_K": {"a": 1.6, "b": 1.9, "c": 1.8}, "frequency_below_which_heat_is_carried_in_100_nm_grains_cm-1": {"50%": 56, "90%": 179}, "percent_of_heat_by_the_lowest_three_branches_in_100_nm_grains": 60, "lattice_thermal_diffusivity_mm2_per_s": 1.9, "isochoric_heat_capacity_MJ_per_m3_K": 1.3, "heat_carriers": {"median_free_path_nm": 32, "median_speed_km_per_s": 2.5, "median_lifetime_ps": 12, "percent_of_heat_capacity_that_carries_half_the_heat": 1.0}, "frequency_below_which_heat_is_carried_cm-1": {"50%": 46, "90%": 160}, "percent_of_heat_by_frequency_cm-1": {"0 to 40": 42, "40 to 60": 25, "60 to 80": 10, "80 to 100": 6, "100 to 120": 2, "120 to 140": 3, "140 to 160": 3, "160 to 180": 3, "180 to 200": 2, "over 200": 4}, "percent_of_heat_by_branch": {"1": 23, "2": 20, "3": 27, "4": 2, "5": 2, "6": 1, "7 to 36": 23}, "modes_that_carry_the_most_heat": [{"branch": 3, "at": "q = (0, 1/13, 0)", "equivalent_wavevectors": 2, "frequency_cm-1": 25, "speed_km_per_s": 4.8, "lifetime_ps": 56, "percent_of_heat": 3.4}, {"branch": 3, "at": "q = (0, 0, 1/7)", "equivalent_wavevectors": 2, "frequency_cm-1": 24, "speed_km_per_s": 4.5, "lifetime_ps": 57, "percent_of_heat": 3.2}, {"branch": 3, "at": "q = (1/7, 1/13, 1/7)", "equivalent_wavevectors": 8, "frequency_cm-1": 46, "speed_km_per_s": 4.5, "lifetime_ps": 16, "percent_of_heat": 2.9}, {"branch": 3, "at": "q = (1/7, 0, 0)", "equivalent_wavevectors": 2, "frequency_cm-1": 28, "speed_km_per_s": 4.7, "lifetime_ps": 35, "percent_of_heat": 2.4}, {"branch": 3, "at": "q = (0, 1/13, 1/7)", "equivalent_wavevectors": 4, "frequency_cm-1": 37, "speed_km_per_s": 4.8, "lifetime_ps": 22, "percent_of_heat": 2.4}, {"branch": 3, "at": "q = (1/7, 0, 1/7)", "equivalent_wavevectors": 4, "frequency_cm-1": 37, "speed_km_per_s": 4.5, "lifetime_ps": 21, "percent_of_heat": 2.1}, {"branch": 3, "at": "q = (1/7, 1/13, 0)", "equivalent_wavevectors": 4, "frequency_cm-1": 39, "speed_km_per_s": 4.8, "lifetime_ps": 18, "percent_of_heat": 2.1}, {"branch": 1, "at": "q = (1/7, 1/13, 0)", "equivalent_wavevectors": 4, "frequency_cm-1": 22, "speed_km_per_s": 2.7, "lifetime_ps": 49, "percent_of_heat": 1.7}], "heat_capacity_weighted_anharmonic_linewidth_percent_of_frequency": 1.7, "cubic_forces_at_classical_thermal_displacements_percent_of_harmonic": 18, "four_phonon_percent_of_heat_carrying_phonons_scattering": 8, "tunnelling_percent_of_conductivity": 6}, "ground_state": {"method": "r²SCAN", "program": "dft", "energy_above_hull_meV_per_atom": 0, "magnetic_order": "none"}, "notes_on_the_results": {"notes": ["The conductivity would be 8% higher without four-phonon scattering, and unchanged in the relaxation-time approximation.", "Our own correction for the longest sound waves, which phono3py's mesh samples poorly, gives 12% of the conductivity.", "Tunnelling isn't calculated again for the mean values without four-phonon scattering, with one isotope of each element and in grains, but is held at 0.14 W/(m K).", "By the fitted force constants, the lowest optical mode at Γ is 73 cm⁻¹, moving the atoms mostly along c, with 92% of its kinetic energy on Sr; and the lowest mode of the waves that double the cell, at q = (1/2, 0, 0), is 50 cm⁻¹, moving the atoms mostly along c, with 67% of its kinetic energy on Sr, 21% on Ca and 13% on Si.", "A separate calculation of its harmonic spectrum, by frozen waves, found no imaginary mode at its own wavevectors.", "The remaining notes are on the crystal's structure and ground state.", "At its size, the gap in r²SCAN is typically 20 to 40% too narrow, by our tests, and can be under half the real one."]}, "run_times": {"this_property": ["Drawing of randomly displaced supercells: 2 s on 4 vCPUs (AMD EPYC).", "r²SCAN single point, 122 runs: from 7 s (48 atoms, 4 k-points) to 28 s (60 atoms, 2×2×2 k-mesh) on 16 vCPUs (AMD EPYC), summing to 29 min.", "r²SCAN DFPT permittivity and Born charges with their ground state (12 atoms, 108 k-points, 500-point k-mesh for the density and further k-points of its own for the field's response): 1.8 min on 16 vCPUs (AMD EPYC).", "phono3py and FourPhonon, phonon Boltzmann transport with three-phonon scattering and randomly sampled four-phonon processes, after a fit of force constants to given forces (12 atoms, 637 three-phonon q-points): 2.5 min on 16 vCPUs (AMD EPYC).", "Together these used 9.0 vCPU-hours."]}}